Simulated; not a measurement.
{"formula": "CaZn2WN4", "space_group": "Pmn2_1", "property": "dielectric response", "method": {"name": "r²SCAN perturbation theory, at 0 K", "program": "dft", "known_error": "In our tests against measurements, in r²SCAN, electronic permittivities over 5, in transition metals' compounds, were typically 16% too high (12 crystals), and static ones under 20 in those compounds were 13% off (10, mostly measured at room temperature)."}, "notes": ["The indices and the reflectance, at normal incidence, hold well below the gap and above the vibrations, and the polarisability is by Clausius and Mossotti's relation. A single permittivity is a mean over directions, and the single index and the reflectance follow from the mean electronic permittivity. The principal indices are listed lowest first, and the birefringence is their spread.", "Tensors have x along a and y in the plane of a and b, and a Born tensor is that of the atom at its site's listed position, with a row for each direction of the field. An element's sites are numbered in the structure's order.", "The listed frequencies are harmonic, at Γ and transverse, with each degenerate set given once. Stability away from Γ wasn't calculated.", "The static permittivity is for a cell that keeps its shape, so it leaves out any part from a piezoelectric strain.", "The values leave out spin–orbit coupling.", "The remaining notes are on the crystal's structure and ground state.", "The gap in r²SCAN is typically 20 to 30% too narrow, by our tests."], "caution": "Some of these results are doubtful; see the notes after them.", "values": {"static_permittivity": 12.4, "electronic_permittivity": 5.89, "ionic_permittivity": 6.52, "refractive_index": 2.43, "principal_refractive_indices": [2.41, 2.423, 2.448], "birefringence": 0.037, "reflectance_below_the_gap": 0.173, "electronic_polarisability_Å3_per_formula_unit": 16.0, "static_permittivity_tensor": [[11.3, 0, 0], [0, 12.8, 0], [0, 0, 13.1]], "electronic_permittivity_tensor": [[5.81, 0, 0], [0, 5.87, 0], [0, 0, 5.99]], "born_charges_e": [{"site": "Ca", "mean": 2.49, "tensor": [[2.78, 0, 0], [0, 2.25, -0.05], [0, -0.24, 2.44]]}, {"site": "Zn", "mean": 2.2, "tensor": [[2.14, -0.23, -0.36], [0.4, 2.27, 0.12], [0.38, -0.2, 2.2]]}, {"site": "W", "mean": 3.61, "tensor": [[3.29, 0, 0], [0, 3.62, -0.35], [0, -0.69, 3.92]]}, {"site": "N1", "mean": -2.55, "tensor": [[-1.7, 0, 0], [0, -4.24, -0.52], [0, -0.21, -1.72]]}, {"site": "N2", "mean": -2.56, "tensor": [[-1.72, 0, 0], [0, -1.4, -0.28], [0, -0.2, -4.55]]}, {"site": "N3", "mean": -2.7, "tensor": [[-3.46, 1.17, -0.94], [0.82, -2.38, 0.29], [-1.11, 0.47, -2.24]]}], "infrared_active_frequencies_cm-1": [116, 125, 136, 138, 150, 162, 175, 177, 179, 193, 203, 203, 209, 229, 245, 256, 331, 334, 402, 405, 410, 430, 463, 474, 476, 490, 501, 507, 699, 722, 742, 743, 766, 911, 911], "permittivity_that_each_adds": [0.01, 0.06, 0.06, 0.0, 0.1, 0.39, 0.03, 0.67, 0.0, 0.49, 0.25, 0.53, 0.07, 0.14, 0.07, 0.41, 0.0, 0.04, 0.27, 0.21, 0.0, 0.29, 0.25, 0.47, 0.04, 0.02, 0.06, 0.03, 0.05, 0.54, 0.35, 0.58, 0.04, 0.01, 0.0], "other_optical_frequencies_cm-1": [105, 108, 142, 165, 239, 373, 416, 470, 501, 799], "highest_polar_longitudinal_frequency_cm-1": 914}, "structure": {"cell": {"a": 7.142, "b": 5.632, "c": 5.36}, "sites": [["Ca", "2a", 0, 0.1861, 0], ["Zn", "4b", 0.2472, 0.3262, 0.4836], ["W", "2a", 0, 0.8096, 0.4788], ["N", "2a", 0, 0.1388, 0.5475], ["N", "2a", 0, 0.7783, 0.1318], ["N", "4b", 0.2107, 0.6621, 0.6099]], "relaxed_in": "r²SCAN", "starting_structure": "a calculated one from the Alexandria database"}, "ground_state": {"method": "r²SCAN", "program": "dft", "energy_above_hull_meV_per_atom": 4, "magnetic_order": "none"}, "notes_on_the_results": {"notes": ["The k-mesh may be coarse for the vibrations. It wasn't refined further, since a small error in their forces would change the static permittivity by under 4%.", "Of the 6.52 that the ions add to the mean permittivity, 0.67 comes from the vibration at 177 cm⁻¹ (kinetic energy 67% Zn, 17% W and 11% Ca), 0.58 from that at 743 cm⁻¹ (91% N) and 0.54 from that at 722 cm⁻¹ (92% N). The lowest vibration that adds 0.1 or more is at 162 cm⁻¹ (63% Zn and 22% W), and adds 0.39. The polar vibrations' mean frequency, weighted by what each adds and taken over inverse squares, is 254 cm⁻¹.", "The lowest optical vibration's kinetic energy is 42% W, 21% Zn, 20% Ca and 17% N, and the highest one's 100% N."]}, "run_times": {"this_property": ["r²SCAN DFPT Γ-point phonons, permittivity and Born charges with their ground state (16 atoms, 48 k-points, further k-points of its own for the field's response): 39 s on 16 vCPUs (AMD EPYC)."]}}